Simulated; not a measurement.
{"formula": "ZnSnP14", "space_group": "Pnma", "property": "Seebeck coefficient against doping and temperature", "of": {"carriers": "holes"}, "method": {"name": "Boltzmann equation at a constant relaxation time, on r²SCAN's bands with spin–orbit coupling", "program": "The DFT code and BoltzTraP2 26.3.1", "known_error": "In our only tests with gaps over 1 eV in r²SCAN, on three oxides and TiCoSb, whose gaps reach 2.2 eV, it fell short of all 14 measured coefficients, typically by a third. Our checks add no k-points between the lines that a note describes, so a value can occasionally be off by several times what they show, above all where many bands cross near an edge, as in a supercell."}, "notes": ["Each mass is that of one parabolic band with as many holes and the same conductivity or Seebeck coefficient.", "The values without an axis are for grains of all orientations side by side.", "While one sign of carrier conducts, the coefficient depends on how the relaxation time changes with energy, and not on its length. The second set of values has scattering in proportion to the density of states, which in doped crystals missed measurements by more, nearly always falling short, and sometimes had the wrong sign.", "The highest power factor is sought among the dopings of 10¹⁷ to 10²¹ per cm³ that give the coefficient the carriers' own sign, and leave the Fermi level within 0.5 eV of the gap.", "Doping only moves the Fermi level in the static crystal's bands, which is crude at 10²¹ per cm³. Phonon drag and polarons are left out, and whether the crystal can be so doped or so heated isn't calculated.", "The remaining notes are on the crystal's structure and ground state.", "The gap in r²SCAN is typically 20 to 30% too narrow, by our tests."], "caution": "Some of these results are doubtful; see the notes after them.", "structure": {"cell": {"a": 12.928, "b": 9.809, "c": 10.717}, "sites": [["Zn", "4c", 0.1728, 0.25, -0.0061], ["Sn", "4c", 0.3252, 0.25, 0.5936], ["P", "4c", 0.0262, 0.25, 0.8453], ["P", "4c", 0.0951, 0.25, 0.3946], ["P", "4c", 0.3168, 0.25, 0.8468], ["P", "4c", 0.4516, 0.25, 0.2228], ["P", "8d", 0.0239, 0.5776, 0.8521], ["P", "8d", 0.0573, 0.0825, 0.7135], ["P", "8d", 0.0874, 0.5773, 0.4101], ["P", "8d", 0.1434, 0.0523, 0.1242], ["P", "8d", 0.1869, 0.0785, 0.3204]], "relaxed_in": "r²SCAN", "starting_structure": "a calculated one from the Materials Project"}, "values": {"net_doping_per_cm3": [1e+18, 1e+19, 1e+20, 1e+21], "seebeck_coefficient_microvolt_per_K": {"300 K": [601, 405, 224, 69], "600 K": [697, 499, 303, 118], "900 K": [721, 540, 342, 150]}, "seebeck_coefficient_with_scattering_by_density_of_states_microvolt_per_K": {"300 K": [479, 284, 110, 38], "600 K": [616, 419, 229, 95], "900 K": [676, 494, 301, 138]}, "seebeck_coefficient_by_axis_microvolt_per_K": {"a": {"300 K": [602, 406, 221, 49], "600 K": [677, 479, 281, 85], "900 K": [707, 516, 318, 124]}, "b": {"300 K": [641, 445, 264, 95], "600 K": [734, 536, 339, 146], "900 K": [739, 567, 369, 170]}, "c": {"300 K": [574, 378, 197, 48], "600 K": [671, 473, 278, 97], "900 K": [706, 518, 320, 131]}}, "conductivity_over_relaxation_time_1e18_per_ohm_m_s": {"300 K": [0.017, 0.17, 1.6, 10], "600 K": [0.011, 0.11, 1.1, 8.6], "900 K": [0.0091, 0.089, 0.88, 7.5]}, "conductivity_over_relaxation_time_by_axis_1e18_per_ohm_m_s": {"a": {"300 K": [0.014, 0.14, 1.3, 8.0], "600 K": [0.0087, 0.086, 0.83, 5.7], "900 K": [0.0062, 0.061, 0.59, 4.5]}, "b": {"300 K": [0.015, 0.15, 1.4, 14], "600 K": [0.013, 0.13, 1.3, 12], "900 K": [0.012, 0.12, 1.2, 12]}, "c": {"300 K": [0.023, 0.23, 2.0, 9.5], "600 K": [0.012, 0.12, 1.1, 7.6], "900 K": [0.0086, 0.085, 0.82, 6.3]}}, "undoped_seebeck_coefficient_microvolt_per_K": {"600 K": -483, "900 K": -392}, "undoped_seebeck_coefficient_with_scattering_by_density_of_states_microvolt_per_K": {"600 K": -371, "900 K": -370}, "undoped_seebeck_coefficient_by_axis_microvolt_per_K": {"a": {"600 K": null, "900 K": null}, "b": {"600 K": -787, "900 K": -559}, "c": {"600 K": -124, "900 K": -167}}, "undoped_conductivity_over_relaxation_time_1e18_per_ohm_m_s": {"600 K": 1.1e-05, "900 K": 0.0018}, "undoped_conductivity_over_relaxation_time_by_axis_1e18_per_ohm_m_s": {"a": {"600 K": 5.1e-06, "900 K": 0.00074}, "b": {"600 K": 1.9e-05, "900 K": 0.0035}, "c": {"600 K": 8.3e-06, "900 K": 0.0013}}, "undoped_carriers_of_each_sign_per_cm3": {"600 K": 310000000000000.0, "900 K": 6.2e+16}, "fermi_level_below_the_valence_band_top_eV": {"300 K": [-0.11, -0.05, 0.02, 0.12], "600 K": [-0.29, -0.17, -0.05, 0.1], "900 K": [-0.5, -0.32, -0.14, 0.07]}, "conductivity_mass_in_electron_masses": {"300 K": [1.6, 1.6, 1.8, 2.7], "600 K": [2.5, 2.5, 2.6, 3.3], "900 K": [3.1, 3.1, 3.2, 3.8]}, "seebeck_mass_in_electron_masses": {"300 K": [2.3, 2.3, 2.5, 2.4], "600 K": [2.4, 2.4, 2.4, 2.2], "900 K": [2.2, 2.2, 2.2, 2.0]}, "highest_power_factor_over_relaxation_time_1e10_W_per_m_K2_s": {"300 K": 9.2, "600 K": 14, "900 K": 18}, "doping_at_that_power_factor_per_cm3": {"300 K": 3e+20, "600 K": 4e+20, "900 K": 6e+20}, "seebeck_coefficient_at_that_power_factor_microvolt_per_K": {"300 K": 157, "600 K": 181, "900 K": 187}, "gap_of_these_bands_eV": 1.43}, "ground_state": {"method": "r²SCAN", "program": "dft", "energy_above_hull_meV_per_atom": 0, "magnetic_order": "none"}, "notes_on_the_results": {"notes": ["The undoped crystal's own electrons and holes change the coefficient by 10 μV/K or more up to 10¹⁸ per cm³ at 900 K, and the second set's often at heavier doping and lower temperature too. Those values hang on the gap, and on giving electrons and holes the same relaxation time. r²SCAN usually makes a gap too narrow. In the DFT code and without spin–orbit coupling, HSE06 gives these bands a gap of 1.88 eV.", "The bands have a gap of 1.43 eV, against a gap of 1.43 eV without spin–orbit coupling.", "The sums count the calculated bands' states within 1.2 eV of the band edges, with BoltzTraP2's limit on the Fermi function's argument (fd._FD_XMAX) set to 60. For the second set, our script finds the mean squared velocity at each energy in bins of 0.005 meV, on up to eight randomly shifted k-meshes.", "BoltzTraP2 interpolated the bands from 245 k-points that symmetry leaves distinct, and misses further points near the edges by about 9 meV. The crystal's lattice planes lie up to 12.9 Å apart, so each k-point near a band edge was put on a line of 12 across the zone, at right angles to those planes. As a check, the sums were repeated with lines of half as many, and with a Fourier series that is smoother from one line to the next, each time with other random shifts. That changes the given tables of Seebeck coefficients and conductivities by 3% or less, with a coefficient's size taken as at least 86 μV/K and at most 500. Any that it changes by over 5%, or doesn't give, is null, as is an axis's coefficient wherever its conductivity is. So is any mass or power factor that rests on one, or itself changes by over 10%, or whose best doping isn't settled.", "The undoped values hang on the gap, and the coefficient above all on the assumption that electrons and holes have the same relaxation time. At 600 and 900 K they hold only for a perfect crystal, since a real one's defects can outnumber so few carriers. At 300 K so few carriers cross the gap that they aren't given."]}, "run_times": {"this_property": ["r²SCAN+SOC single point with band energies, 4 runs (64 atoms, 8 k-points): from 2.1 min (bands at 12 k-points) to 7.2 min (bands at 83 k-points) on 16 vCPUs (Intel Xeon), summing to 19 min.", "r²SCAN+SOC single point with band energies (64 atoms, 8 k-points, bands at 81 k-points): 20 min on 16 vCPUs (Intel Xeon).", "BoltzTraP2, band interpolation and Boltzmann transport, 3 runs (64 atoms, 38 bands): from 7 s to 10 s (both of those: 245 irreducible k-points) on 4 vCPUs (AMD EPYC), summing to 27 s.", "Together these used 11 vCPU-hours."]}}